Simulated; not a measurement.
{"fragment": "C2H6", "formula": "C2H6", "face": "C54-TiSi₂(131)", "about": "Part of a network of reactions for the thermal atomic layer deposition of TiSi2 on itself. The slab was cut from the crystal at rev-vdW-DF2's lattice (a = 4.805, b = 8.267, c = 8.541 Å), and is 7.5 Å thick, with its lowest 50% of atoms held and Si and Ti outermost. In rev-vdW-DF2 its surface energy is 10% above that of the lowest face that was tried, (111), at chemical potentials midway between those of the film's equilibria with its two neighbouring solids. In rev-vdW-DF2's tests of this slab with Cl, CO and an adatom, a finer k-mesh than the energies' moved an energy of adsorption by up to 0.01 eV (0.8%), a wider cell (where the site was the same) by 0.008 eV (0.5%), and more held layers by 0.01 eV (0.7%), where the percentages are of those energies' mean size. By rev-vdW-DF2's static energies this ending would take up more Si even at the film's Si-poor limit, so a lone fragment here binds to a face that would probably be partly covered. The film is taken to be this form of the crystal, though it may grow in another, or be amorphous.", "method": "Plane-wave PAW DFT. rev-vdW-DF2 made the structures and vibrations, from starts that learned potentials proposed, and r²SCAN+rVV10, optB88-vdW and RPBE are single points on those structures. optB88-vdW is close kin to rev-vdW-DF2, so their agreement shows little, and RPBE has no dispersion, so it binds large fragments too weakly. A star marks what is adsorbed. Each fragment is alone in its cell on a clean face, where a film that grows is crowded and rough. Energies are electronic, with no zero-point energy unless they say so. The slab is Ti24Si48, with its lowest 36 atoms held, in a cell of 1.11 nm² by 25 Å, with a dipole correction. Its k-mesh is 2×2 shifted for structures and 3×3 shifted for energies, which are extrapolated from a Gaussian smearing of 0.2 eV. Each energy had a search for lower electronic states. rev-vdW-DF2's also tested for a magnet, and the other methods have spin only where it found one. Free molecules and solids were relaxed in rev-vdW-DF2 too, in cells and meshes of their own, and each method has one cutoff for them and the slab. Atoms count as bonded within 1.22 times the sum of their covalent radii plus 0.1 Å, and hollows of different stacking aren't told apart. Wavenumbers are with the slab held still, so by the reduced mass the stretch of a bond to one of its atoms is too low, by up to about half where that atom is much the lighter.", "search": "The learned potential PET-MAD relaxed 40 starts, which were made by docking it at random sites. It then tried 16 changes to the lowest. Another learned potential relaxed 96 more starts. DFT relaxed 5 of the proposed structures.", "known_errors": ["Against 9 binding energies of H, O and small molecules on Ru, Rh and Ir, derived from measurements, the mean absolute error was 0.33 eV (29% of the mean size) in rev-vdW-DF2, 0.49 (43%) in r²SCAN+rVV10, 0.33 (29%) in optB88-vdW and 0.29 (25%) in RPBE. In rev-vdW-DF2, all of them were too strong. RPBE's error is mostly that of NH₃ and two alkanes, which it binds too weakly or not at all. In rev-vdW-DF2, 7 differences between them of over 0.2 eV (0.61 on average) were 25% off, and 100% had the right sign. So rev-vdW-DF2 missed our pass mark (0.2 eV and 25%, with differences under 50% off and 85% right in sign). Trends between faces are barely tested. No measured case had a halogen, a precursor or a large ligand, or was on Mo or a compound.", "A random 75 early fragments were searched again, about three times as hard and from another seed. In rev-vdW-DF2 that found a state over 0.1 eV lower (3% of a mean formation energy) in 6 of them, by at most 0.8 eV. The larger ones among them had had about 50 to 65 starts on PET-MAD, where later ones have 112."], "adsorption_energy_eV": {"reaction": "C2H6(g) → C2H6*", "rev-vdW-DF2": -0.59, "r²SCAN+rVV10": -0.65, "optB88-vdW": -0.61, "RPBE": -0.05, "range": "0.60 eV, 126% of their mean size (0.06 eV without RPBE)", "signs": "agree"}, "formation_energy_eV": {"reaction": "2 CH4(g) → C2H6* + H2(g)", "rev-vdW-DF2": 0.13, "r²SCAN+rVV10": 0.15, "optB88-vdW": 0.1, "RPBE": 0.77, "range": "0.67 eV, 233% of their mean size (0.05 eV without RPBE)", "signs": "agree"}, "desorption": {"about": "Whole, by detailed balance with an ideal gas, assuming that every collision sticks with no barrier, on 15 sites a nm². It may react sooner. The adsorbate's atoms vibrate harmonically on a rigid slab, with imaginary modes and those under 50 cm⁻¹ raised to that, which understates the entropy of what is loosely bound.", "°C": [200, 300, 400], "rev-vdW-DF2_zero_point_change_on_adsorbing_eV": 0.02, "free_energy_of_adsorption_at_10_Pa_eV": {"rev-vdW-DF2": [0.47, 0.68, 0.89], "r²SCAN+rVV10": [0.41, 0.62, 0.83], "optB88-vdW": [0.45, 0.66, 0.86]}, "log10_rate_constant_per_s": {"rev-vdW-DF2": [9.2, 10.1, 10.8], "r²SCAN+rVV10": [8.5, 9.6, 10.3], "optB88-vdW": [8.9, 9.9, 10.5], "range": [0.7, 0.5, 0.5]}, "unbound_at_this_structure_or_too_weakly_bound_for_a_rate_in": ["RPBE"]}, "in_rev-vdW-DF2": {"bonded": "C to 1 Ti; H to 1 Ti", "bonds_to_the_slab_Å": {"C1–Ti(s)": [2.58], "H4–Ti(s)": [2.15]}, "own_bonds_Å": {"C1–H2": 1.1, "C1–H3": 1.12, "C1–H4": 1.12, "C1–C5": 1.52, "C5–H6": 1.1, "C5–H7": 1.1, "C5–H8": 1.1}, "bader_charge_e": -0.03, "bader_charges_e": {"C1": -0.04, "H2": 0.03, "H3": -0.04, "H4": -0.04, "C5": 0.04, "H6": 0.0, "H7": 0.01, "H8": 0.01}, "work_function_eV": {"clean": 4.38, "with_it": 3.95}, "d_band_centre_of_the_bonded_atoms_when_clean_eV": 0.95, "largest_move_of_a_slab_atom_Å": 0.05, "wavenumbers_cm-1": "31 51 87 116 182 190 442 775 883 989 1144 1226 1303 1368 1413 1443 1446 1519 2712 2797 2950 3002 3019 3022", "poses_and_their_eV_above_it_on_the_structures_mesh": [["C to 1 Ti; H to 1 Ti", 0.0], ["C to 1 Ti", 0.01], ["C to 1 Ti; H to 1 Ti", 0.1]], "structure_Å": "C1 0.00 0.00 2.55; H2 0.62 -0.69 3.14; H3 -0.75 -0.64 2.02; H4 0.71 0.52 1.85; C5 -0.72 1.04 3.40; H6 -1.39 0.56 4.12; H7 0.01 1.65 3.95; H8 -1.32 1.71 2.77; Ti(s) -0.01 -0.25 -0.02"}, "run_times": ["a search for a fragment's poses with the learned potential PET-MAD (80 atoms): 202 s on 16 vCPUs (AMD EPYC).", "relaxations with a learned potential, and not DFT (80 atoms): 18 s on one shared H100.", "rev-vdW-DF2 relaxation of a slab, 6 runs (72 to 80 atoms): 31 to 542 s each on 16 vCPUs (AMD EPYC, Intel Xeon).", "rev-vdW-DF2 single point on a slab, with a search for lower electronic states, 3 runs (72 to 80 atoms): 14 to 344 s each on 16 vCPUs (AMD EPYC).", "r²SCAN+rVV10 single point on a slab, with a search for lower electronic states, 2 runs (72 to 80 atoms): 104 to 146 s each on 16 vCPUs (AMD EPYC).", "optB88-vdW single point on a slab, with a search for lower electronic states, 2 runs (72 to 80 atoms): 31 to 59 s each on 16 vCPUs (AMD EPYC, Intel Xeon).", "RPBE single point on a slab, with a search for lower electronic states, 2 runs (72 to 80 atoms): 38 to 40 s each on 16 vCPUs (AMD EPYC, Intel Xeon).", "rev-vdW-DF2 force constants of an adsorbate by finite differences in the DFT code, 2 runs (80 atoms): 526 to 848 s each on 16 vCPUs (Intel Xeon)."]}